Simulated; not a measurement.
{"material": "Pd(111) on TiSi₂(111) (C49 structure)", "family": "metal films on ceramics with which they would react", "design": {"metal": "Pd(111)", "substrate": "C49-TiSi2(111)"}, "interface": "Pd(111) on TiSi₂(111) (C49 structure)", "metal_structure": "fcc", "model": "A clean film on a clean face, at 0 K. It is strained to a common cell with at least six of its atoms to a layer, and never to a smaller one or a multiple of that, even where the two lattices match, so it usually meets the face at many different sites. The work of adhesion is the work to part them, or twice the metal's surface energy if that is less. The contact angle follows from it by the Young–Dupré equation.", "method": "r²SCAN+rVV10 with PAW at 450 eV, in the DFT code. The learned potential PET-MAD searched for the face's reconstruction and the film's placing, and DFT relaxed the lowest that it found, with the ceramic's lower half held and the film's outer layers rigid. There is no dipole correction. Each material's crystal and surface energy, and an insulator's band edges, were calculated once beforehand, and aren't among this design's timed runs.", "check_against_measurements": {"summary": "This method failed its check. On 45 pairs that would react, changes in the work of adhesion were 1.3 J/m² from those of liquid drops, mostly read at second hand, where 0.45 was allowed and predicting none gives 0.94. Under half of the large changes had the right sign. The drops' works were divided by 0.78, for temperature. A real drop lies on the products of its reaction, while this film lies on the unreacted crystal. The angle was not scored, and the height and any barrier are unchecked.", "properties": {}}, "caution": "Some of these results are doubtful; see the notes after them.", "work_of_adhesion_J_per_m2": 3.78, "work_to_part_J_per_m2": 4.16, "work_to_part_before_sides_relax_J_per_m2": 4.9, "work_to_part_by_PET_MAD_J_per_m2": 3.69, "given_back_as_sides_relax_J_per_m2": {"film": 0.51, "ceramic": 0.22}, "contact_angle_degrees": 0, "metal_surface_energy_J_per_m2": 1.89, "ceramic_surface_energy_mean_of_both_faces_J_per_m2": 1.95, "first_layer_above_highest_ceramic_atom_angstrom": 1.48, "first_layer_to_nearest_ceramic_atom": {"Pd–Si": {"least_angstrom": 2.25, "mean_angstrom": 2.36, "film_atoms": 16, "film_atoms_near_the_least": 16, "near_means_within_angstrom": 0.35}, "Pd–Ti": {"least_angstrom": 2.58, "mean_angstrom": 3.11, "film_atoms": 16, "film_atoms_near_the_least": 6, "near_means_within_angstrom": 0.35}}, "in_the_top_angstrom_of_a_cell_of_the_bare_face": "3 Si and 1 Ti", "area_angstrom2": 102.9, "film_principal_strains": [0.0336, -0.0509], "angle_as_laid_between_film_shortest_in_plane_bond_and_face_shortest_repeat_degrees": 17.8, "k_mesh": [4, 2, 1], "crystals": ["TiSi₂ is indexed in Cmcm, with a = 3.521 Å, b = 13.469 Å, c = 3.562 Å, as DFT relaxed it. It started from the Materials Project's entry mp-1077503, which PET-MAD relaxed first."], "structure_relaxed_by_PET_MAD": {"cell_angstrom": [[-6.961, 0.0, 0.0], [-2.672, -14.788, 0.0], [0.0, 0.0, 28.667]], "elements": ["Si", "Si", "Si", "Ti", "Ti", "Ti", "Ti", "Ti", "Ti", "Si", "Si", "Si", "Si", "Si", "Si", "Si", "Si", "Si", "Si", "Si", "Si", "Ti", "Ti", "Ti", "Ti", "Ti", "Ti", "Si", "Si", "Si", "Si", "Si", "Si", "Si", "Si", "Si", "Si", "Si", "Si", "Ti", "Ti", "Ti", "Ti", "Ti", "Ti", "Si", "Si", "Si", "Si", "Si", "Si", "Si", "Si", "Si", "Si", "Si", "Si", "Ti", "Ti", "Ti", "Ti", "Ti", "Ti", "Si", "Si", "Si", "Si", "Si", "Si", "Si", "Si", "Si", "Pd", "Pd", "Pd", "Pd", "Pd", "Pd", "Pd", "Pd", "Pd", "Pd", "Pd", "Pd", "Pd", "Pd", "Pd", "Pd", "Pd", "Pd", "Pd", "Pd", "Pd", "Pd", "Pd", "Pd", "Pd", "Pd", "Pd", "Pd", "Pd", "Pd", "Pd", "Pd", "Pd", "Pd", "Pd", "Pd", "Pd", "Pd", "Pd", "Pd", "Pd", "Pd", "Pd", "Pd", "Pd", "Pd", "Pd", "Pd", "Pd", "Pd", "Pd", "Pd", "Pd", "Pd", "Pd", "Pd", "Pd", "Pd", "Pd", "Pd", "Pd", "Pd", "Pd", "Pd"], "positions_angstrom": [[-8.08, -6.868, 5.5], [-7.189, -1.939, 5.5], [-8.971, -11.797, 5.5], [-2.115, -9.245, 5.846], [-1.224, -4.316, 5.846], [-3.006, -14.174, 5.846], [-5.698, -6.085, 6.572], [-4.807, -1.156, 6.572], [-6.589, -11.014, 6.572], [-6.574, -8.467, 6.356], [-5.683, -3.538, 6.356], [-7.465, -13.396, 6.356], [-3.274, -5.237, 7.154], [-2.384, -0.308, 7.154], [-4.165, -10.166, 7.154], [-3.721, -7.691, 7.19], [-2.83, -2.762, 7.19], [-4.612, -12.621, 7.19], [-8.089, -9.425, 8.098], [-7.198, -4.496, 8.098], [-8.98, -14.354, 8.098], [-1.303, -6.878, 8.179], [-0.412, -1.949, 8.179], [-2.194, -11.807, 8.179], [-5.633, -8.614, 8.912], [-4.742, -3.685, 8.912], [-6.524, -13.544, 8.912], [-5.685, -6.065, 9.05], [-4.794, -1.136, 9.05], [-6.576, -10.994, 9.05], [-3.253, -7.779, 9.744], [-2.362, -2.85, 9.744], [-4.144, -12.709, 9.744], [-2.817, -5.313, 9.746], [-1.926, -0.384, 9.746], [-3.708, -10.242, 9.746], [-7.3, -7.045, 10.528], [-6.402, -2.11, 10.506], [-8.185, -11.986, 10.511], [-8.31, -9.415, 10.665], [-7.403, -4.474, 10.653], [-9.18, -14.338, 10.663], [-4.724, -6.242, 11.415], [-3.833, -1.311, 11.437], [-5.628, -11.187, 11.42], [-5.76, -8.608, 11.454], [-4.857, -3.676, 11.456], [-6.699, -13.553, 11.507], [-2.349, -5.408, 12.223], [-1.461, -0.489, 12.213], [-3.285, -10.343, 12.219], [-2.838, -7.871, 12.212], [-1.913, -2.942, 12.227], [-3.719, -12.811, 12.239], [-7.233, -9.634, 12.991], [-6.348, -4.696, 13.004], [-8.119, -14.539, 13.233], [-7.392, -7.036, 13.067], [-6.432, -2.113, 13.006], [-8.302, -11.96, 13.013], [-4.833, -8.818, 13.793], [-3.853, -3.901, 13.769], [-5.64, -13.803, 13.811], [-4.915, -6.316, 14.171], [-4.049, -1.426, 14.376], [-5.868, -11.272, 14.264], [-2.486, -7.683, 14.583], [-1.427, -2.78, 14.599], [-3.299, -12.722, 14.673], [-1.797, -5.297, 14.622], [-0.605, -0.399, 14.547], [-2.876, -10.252, 14.592], [-5.779, -7.553, 16.086], [-7.758, -9.348, 15.244], [-7.653, -12.233, 15.627], [-7.295, -14.877, 16.23], [-10.306, -8.622, 16.455], [-9.933, -11.306, 16.603], [-9.708, -14.041, 16.527], [-9.326, -16.793, 16.16], [-6.371, -4.704, 15.325], [-12.447, -10.297, 16.338], [-12.158, -13.014, 16.314], [-11.861, -15.87, 16.137], [-11.365, -18.701, 16.564], [-8.21, -6.722, 16.407], [-13.885, -17.768, 16.258], [-10.735, -5.701, 16.136], [-5.418, -6.11, 18.466], [-7.465, -8.01, 18.594], [-7.15, -10.75, 18.454], [-6.764, -13.486, 18.553], [-9.919, -7.001, 18.632], [-9.534, -9.774, 18.746], [-9.175, -12.596, 18.757], [-8.804, -15.386, 18.649], [-8.487, -18.16, 18.511], [-11.999, -8.856, 18.625], [-11.659, -11.644, 18.694], [-11.304, -14.439, 18.652], [-10.888, -17.149, 18.656], [-7.832, -5.205, 18.708], [-13.343, -16.287, 18.583], [-13.005, -19.058, 18.65], [-4.878, -4.632, 20.92], [-6.952, -6.481, 20.92], [-6.583, -9.254, 20.92], [-6.214, -12.026, 20.92], [-9.396, -5.557, 20.92], [-9.026, -8.33, 20.92], [-8.657, -11.102, 20.92], [-8.288, -13.875, 20.92], [-7.919, -16.648, 20.92], [-11.47, -7.405, 20.92], [-11.101, -10.178, 20.92], [-10.732, -12.951, 20.92], [-10.362, -15.723, 20.92], [-9.994, -18.496, 20.92], [-12.806, -14.799, 20.92], [-12.437, -17.572, 20.92], [-6.015, -7.713, 23.167], [-8.089, -9.562, 23.167], [-7.72, -12.334, 23.167], [-7.351, -15.107, 23.167], [-10.532, -8.638, 23.167], [-10.163, -11.41, 23.167], [-9.794, -14.183, 23.167], [-9.425, -16.956, 23.167], [-6.384, -4.941, 23.167], [-12.606, -10.486, 23.167], [-12.237, -13.259, 23.167], [-11.868, -16.032, 23.167], [-11.499, -18.804, 23.167], [-8.458, -6.789, 23.167], [-13.943, -17.88, 23.167], [-10.901, -5.865, 23.167]]}, "structure_relaxed_by_DFT": {"cell_angstrom": [[-6.961, 0.0, 0.0], [-2.672, -14.788, 0.0], [0.0, 0.0, 28.667]], "elements": ["Si", "Si", "Si", "Ti", "Ti", "Ti", "Ti", "Ti", "Ti", "Si", "Si", "Si", "Si", "Si", "Si", "Si", "Si", "Si", "Si", "Si", "Si", "Ti", "Ti", "Ti", "Ti", "Ti", "Ti", "Si", "Si", "Si", "Si", "Si", "Si", "Si", "Si", "Si", "Si", "Si", "Si", "Ti", "Ti", "Ti", "Ti", "Ti", "Ti", "Si", "Si", "Si", "Si", "Si", "Si", "Si", "Si", "Si", "Si", "Si", "Si", "Ti", "Ti", "Ti", "Ti", "Ti", "Ti", "Si", "Si", "Si", "Si", "Si", "Si", "Si", "Si", "Si", "Pd", "Pd", "Pd", "Pd", "Pd", "Pd", "Pd", "Pd", "Pd", "Pd", "Pd", "Pd", "Pd", "Pd", "Pd", "Pd", "Pd", "Pd", "Pd", "Pd", "Pd", "Pd", "Pd", "Pd", "Pd", "Pd", "Pd", "Pd", "Pd", "Pd", "Pd", "Pd", "Pd", "Pd", "Pd", "Pd", "Pd", "Pd", "Pd", "Pd", "Pd", "Pd", "Pd", "Pd", "Pd", "Pd", "Pd", "Pd", "Pd", "Pd", "Pd", "Pd", "Pd", "Pd", "Pd", "Pd", "Pd", "Pd", "Pd", "Pd", "Pd", "Pd", "Pd", "Pd"], "positions_angstrom": [[-8.08, -6.868, 5.5], [-7.189, -1.939, 5.5], [-8.971, -11.797, 5.5], [-2.115, -9.245, 5.846], [-1.224, -4.316, 5.846], [-3.006, -14.174, 5.846], [-5.698, -6.085, 6.572], [-4.807, -1.156, 6.572], [-6.589, -11.014, 6.572], [-6.574, -8.467, 6.356], [-5.683, -3.538, 6.356], [-7.465, -13.396, 6.356], [-3.274, -5.237, 7.154], [-2.384, -0.308, 7.154], [-4.165, -10.166, 7.154], [-3.721, -7.691, 7.19], [-2.83, -2.762, 7.19], [-4.612, -12.621, 7.19], [-8.089, -9.425, 8.098], [-7.198, -4.496, 8.098], [-8.98, -14.354, 8.098], [-1.303, -6.878, 8.179], [-0.412, -1.949, 8.179], [-2.194, -11.807, 8.179], [-5.633, -8.614, 8.912], [-4.742, -3.685, 8.912], [-6.524, -13.544, 8.912], [-5.685, -6.065, 9.05], [-4.794, -1.136, 9.05], [-6.576, -10.994, 9.05], [-3.253, -7.779, 9.744], [-2.362, -2.85, 9.744], [-4.144, -12.709, 9.744], [-2.817, -5.313, 9.746], [-1.926, -0.384, 9.746], [-3.708, -10.242, 9.746], [-7.277, -7.053, 10.537], [-6.374, -2.116, 10.526], [-8.168, -11.99, 10.522], [-8.303, -9.424, 10.658], [-7.39, -4.482, 10.649], [-9.162, -14.353, 10.662], [-4.736, -6.246, 11.428], [-3.833, -1.313, 11.451], [-5.634, -11.19, 11.443], [-5.75, -8.613, 11.492], [-4.848, -3.678, 11.477], [-6.692, -13.554, 11.526], [-2.337, -5.409, 12.213], [-1.448, -0.495, 12.211], [-3.268, -10.357, 12.223], [-2.829, -7.88, 12.22], [-1.89, -2.944, 12.214], [-3.705, -12.813, 12.223], [-7.233, -9.65, 13.007], [-6.33, -4.699, 13.017], [-8.091, -14.539, 13.26], [-7.385, -7.046, 13.095], [-6.423, -2.109, 13.046], [-8.289, -11.983, 13.044], [-4.799, -8.855, 13.855], [-3.802, -3.917, 13.79], [-5.591, -13.8, 13.831], [-4.936, -6.345, 14.154], [-3.992, -1.454, 14.312], [-5.914, -11.302, 14.258], [-2.511, -7.612, 14.607], [-1.452, -2.762, 14.603], [-3.25, -12.74, 14.647], [-1.685, -5.289, 14.613], [-0.58, -0.414, 14.548], [-2.717, -10.258, 14.567], [-5.705, -7.529, 16.107], [-7.708, -9.205, 15.232], [-7.662, -12.084, 15.77], [-7.306, -14.829, 16.064], [-10.271, -8.645, 16.435], [-10.038, -11.31, 16.558], [-9.706, -14.025, 16.513], [-9.305, -16.784, 16.137], [-6.312, -4.68, 15.34], [-12.469, -10.282, 16.306], [-12.167, -13.014, 16.261], [-11.855, -15.846, 16.135], [-11.338, -18.691, 16.554], [-8.145, -6.694, 16.416], [-13.86, -17.746, 16.236], [-10.666, -5.7, 16.051], [-5.386, -6.094, 18.439], [-7.444, -8.003, 18.583], [-7.128, -10.745, 18.446], [-6.76, -13.5, 18.472], [-9.902, -7.015, 18.594], [-9.515, -9.8, 18.705], [-9.156, -12.585, 18.701], [-8.795, -15.389, 18.6], [-8.468, -18.154, 18.479], [-11.978, -8.864, 18.598], [-11.655, -11.656, 18.671], [-11.292, -14.437, 18.628], [-10.875, -17.159, 18.638], [-7.813, -5.208, 18.685], [-13.331, -16.273, 18.54], [-12.988, -19.058, 18.619], [-4.876, -4.665, 20.869], [-6.951, -6.514, 20.869], [-6.582, -9.286, 20.869], [-6.213, -12.059, 20.869], [-9.394, -5.59, 20.869], [-9.025, -8.362, 20.869], [-8.656, -11.135, 20.869], [-8.287, -13.908, 20.869], [-7.918, -16.68, 20.869], [-11.468, -7.438, 20.869], [-11.099, -10.211, 20.869], [-10.73, -12.983, 20.869], [-10.361, -15.756, 20.869], [-9.992, -18.529, 20.869], [-12.804, -14.832, 20.869], [-12.435, -17.604, 20.869], [-6.013, -7.746, 23.115], [-8.088, -9.594, 23.115], [-7.718, -12.367, 23.115], [-7.349, -15.14, 23.115], [-10.531, -8.67, 23.115], [-10.162, -11.443, 23.115], [-9.793, -14.216, 23.115], [-9.424, -16.988, 23.115], [-6.382, -4.973, 23.115], [-12.605, -10.519, 23.115], [-12.236, -13.292, 23.115], [-11.867, -16.064, 23.115], [-11.498, -18.837, 23.115], [-8.456, -6.822, 23.115], [-13.941, -17.913, 23.115], [-10.9, -5.898, 23.115]]}, "work_of_adhesion_is_capped": "The calculated work to part is larger than the metal's own work of cohesion, so the work of adhesion is the latter. The work to part is the interface's, and a margin of under about 0.1 J/m² doesn't settle which would break first.", "notes_on_the_results": {"warnings": ["The first layer has been pulled out of shape. For 1 of its 16 Pd, the nearest atom of the film's other layers is 3.57 Å away, against 2.72 Å as it was laid. Parting the film just behind that layer wasn't calculated.", "By PET-MAD's energies of known phases, these two would react, by 0.51 eV an atom. This is their contact before any new phase has grown."]}, "run_times": ["search of a film's placings with PET-MAD (136 atoms): 117 s on 16 vCPUs (AMD EPYC).", "r²SCAN+rVV10 relaxation of a slab, 5 runs (64 to 136 atoms): 76 to 768 s each on 16 vCPUs (AMD EPYC, Intel Xeon)."]}